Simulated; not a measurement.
{"formula": "Be2(BO3)(OH)", "space_group": "Pbca", "property": "relaxed structure and ground state", "method": {"name": "revPBE+D3", "program": "dft", "in_general": "The crystal is relaxed with density functional theory in a plane-wave PAW code, using revPBE+D3, with spin. That is revPBE, a GGA functional, with the D3(BJ) correction for dispersion forces. DFT starts from a learned potential's guess (PET-MAD or PET-OMat) where that lies near the starting structure, and from the starting structure too where the guess goes far. A few collinear magnetic orders are tried wherever a moment survives, and the relaxation keeps the starting symmetry unless such an order lowers it. All this is at 0 K, for perfectly ordered crystals, without zero-point energy, spin–orbit coupling or a Hubbard U."}, "structure": {"cell": {"a": 4.451, "b": 9.715, "c": 12.074}, "sites": [["Be", "8c", 0.2231, 0.2326, 0.0682], ["Be", "8c", 0.2409, -0.0045, 0.189], ["H", "8c", 0.0364, 0.1929, 0.7265], ["B", "8c", 0.2275, 0.1008, 0.3953], ["O", "8c", 0.0818, 0.5935, 0.1002], ["O", "8c", 0.1167, 0.6845, 0.4676], ["O", "8c", 0.1172, 0.5315, 0.3136], ["O", "8c", 0.2069, 0.1698, 0.6782]], "relaxed_in": "revPBE+D3", "starting_structure": "a calculated one from the Materials Project", "before_relaxation": {"space_group": "Pbca", "cell": {"a": 4.431, "b": 9.731, "c": 12.124}, "sites": [["Be", "8c", 0.222, 0.2354, 0.068], ["Be", "8c", 0.2397, 0.0004, 0.1893], ["H", "8c", 0.0369, 0.1876, 0.7247], ["B", "8c", 0.2262, 0.1046, 0.3938], ["O", "8c", 0.0829, 0.5985, 0.1021], ["O", "8c", 0.118, 0.6865, 0.4662], ["O", "8c", 0.1188, 0.5357, 0.3127], ["O", "8c", 0.2042, 0.1638, 0.6757]]}}, "values": {"volume_Å3_per_atom": 8.16, "density_g_per_cm3": 2.39, "formation_energy_eV_per_atom": -2.233, "band_gap_eV": 6.28, "least_direct_gap_eV": 6.28, "magnetic_order": "none"}, "notes_on_the_results": {"notes": ["Relaxed Be₂(BO₃)(OH): space group Pbca, 64 atoms in the primitive cell, 8.16 Å³ per atom, 2.39 g/cm³", "Neighbours: Be1 and Be2 have 4 O at 1.62 to 1.67 Å [BeO₄ tetrahedron, angles 103 to 117°]. H has 1 O at 0.98 Å, and faces 1 O at 1.88 Å (O–H···O 160°). B has 3 O at 1.38 Å. O1, O2 and O3 have 1 B at 1.38 Å and 2 Be at 1.62 to 1.67 Å. O4 has 1 H at 0.98 Å and 2 Be at 1.63 Å (Be–O–Be 129°). The shortest Be–Be distance is 2.67 Å.", "Formation energy: −2.233 eV per atom, from hcp Be (space group P6_3/mmc), H₂ molecules, α-rhombohedral B (space group R-3m) and O₂ molecules.", "Magnetism: no moments survive from a start with parallel spins.", "Band gap (revPBE+D3): 6.28 eV, direct, at Γ."]}, "run_times": {"this_calculation": ["The learned potential PET-MAD, first guess at the structure, which DFT may not use (64 atoms): 17 s on 4 vCPUs (AMD EPYC).", "revPBE+D3 single point, 2 runs (64 atoms): 10 s (20 k-points, spin-polarised) and 15 s (72 k-points) on 16 vCPUs (AMD EPYC).", "revPBE+D3 relaxation (64 atoms, 20 k-points, 6 steps): 10 s on 16 vCPUs (AMD EPYC).", "revPBE+D3 single point with band energies (64 atoms, 20 k-points, bands at 54 k-points): 14 s on 16 vCPUs (AMD EPYC).", "revPBE+D3 single point with band energies (64 atoms, 20 k-points, bands at 4 k-points): 13 s on 4 vCPUs (AMD EPYC).", "s-dftd3, D3 dispersion energies at several volumes (64 atoms): 1 s on 4 vCPUs (AMD EPYC).", "Together these used 15 vCPU-minutes."]}}